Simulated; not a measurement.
{"formula": "Ca5Pd4In", "space_group": "P4/mmm", "property": "plasma frequency and Fermi velocity", "method": {"name": "r²SCAN", "program": "The DFT code and BoltzTraP2 26.3.1", "known_error": "In our tests on 28 metals, its plasma frequencies missed the measured ones by 13% in the median and were mostly too high, most of all in the magnets Fe and FeSn, at 1.7 and 2.6 times the measured."}, "notes": ["BoltzTraP2 interpolated the bands from 588 irreducible k-points. The sums over the Fermi surface are at 300 K, without spin–orbit coupling. The plasma frequency is Drude's, unscreened. All electrons are taken to have one mean free path λ, which isn't calculated. Correlations that make electrons heavier are left out."], "structure": {"cell": {"a": 3.566, "c": 17.915}, "sites": [["Ca", "1a", 0, 0, 0], ["Ca", "2g", 0, 0, 0.1897], ["Ca", "2g", 0, 0, 0.3808], ["Pd", "2h", 0.5, 0.5, 0.0955], ["Pd", "2h", 0.5, 0.5, 0.2848], ["In", "1d", 0.5, 0.5, 0.5]], "relaxed_in": "r²SCAN", "starting_structure": "a calculated one from the Alexandria database"}, "values": {"plasma_frequency_eV": 4.79, "rms_fermi_velocity_1e5_m_per_s": 7.27, "resistivity_times_mean_free_path_1e-16_ohm_m2": 17.0, "lowest_plasma_frequency_eV": 4.62, "highest_plasma_frequency_eV": 5.13, "resistivity_times_mean_free_path_along_best_axis_1e-16_ohm_m2": 13.7, "resistivity_times_mean_free_path_along_worst_axis_1e-16_ohm_m2": 19.4}, "ground_state": {"method": "r²SCAN", "program": "dft", "energy_above_hull_meV_per_atom": 63, "magnetic_order": "none"}, "notes_on_the_results": {"notes": ["The plasma frequency is 4.62 eV in the ab plane and 5.13 along c, with a root mean square of 4.79. On their own k-mesh, these sums have 0.38 states per eV and atom at the Fermi level.", "The resistivity times λ is 19.4 × 10⁻¹⁶ Ω m² in the ab plane and 13.7 along c, with a harmonic mean of 17.0."]}, "run_times": {"this_property": ["r²SCAN single point with band energies (10 atoms, 256 k-points, bands at 45 k-points): 21 s on 4 vCPUs (AMD EPYC).", "r²SCAN single point with band energies, 6 runs (10 atoms, 256 k-points): from 8 s (bands at 255 k-points) to 26 s (bands at 588 k-points) on 16 vCPUs (AMD EPYC), summing to 1.7 min.", "BoltzTraP2, band interpolation and Boltzmann transport, 4 runs (10 atoms, 7 bands): from 13 s (45 irreducible k-points) to 19 s (588 irreducible k-points) on 4 vCPUs (AMD EPYC), summing to 64 s.", "Together these used 33 vCPU-minutes."]}}